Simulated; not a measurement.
{"formula": "Sr3WO6", "space_group": "Cc", "property": "vacancy", "of": {"defect": "O vacancy", "site": ["O", "4a", 0.3435, 0.2375, 0.1661], "charge": 0}, "method": {"name": "r²SCAN supercell, relaxed in a fixed cell", "program": "dft", "known_error": "In 25 pure metals the vacancy's energy was 0.3 eV from the measured one on average and up to 1.1 eV off, and O's in twelve oxides 0.8 eV and up to 1.9; no alloy or metallic compound was checked, and of magnetic compounds only two oxides, whose O vacancies were 0.3 and 0.9 eV too high."}, "notes": ["It is in a supercell of 60 atoms that repeats every 10.1 Å.", "In the compound the chemical potential of O is at most its element's, and wherever it is lower, the vacancy costs less by as much.", "Only the neutral defect was calculated, though in a crystal with a gap a charged one may cost less.", "An element's sites are numbered in the order in which the structure lists them.", "The values leave out spin–orbit coupling.", "The remaining notes are on the crystal's structure and ground state.", "In a wide-gap oxide of Ti, V, Nb, Ta, Mo or W, the gap in r²SCAN is typically 0 to 15% below the measured edge of absorption, by our tests."], "structure": {"cell": {"a": 10.074, "b": 17.693, "c": 10.182, "beta": 108.66}, "sites": [["Sr", "4a", 0, 0.0674, 0], ["Sr", "4a", 0.0606, 0.259, 0.8729], ["Sr", "4a", 0.0664, 0.1046, 0.3821], ["Sr", "4a", 0.1001, 0.4251, 0.4006], ["Sr", "4a", 0.3269, 0.4051, 0.124], ["Sr", "4a", 0.335, 0.2645, 0.6063], ["Sr", "4a", 0.3382, 0.0918, 0.1838], ["Sr", "4a", 0.4192, 0.223, 0.9697], ["Sr", "4a", 0.4344, 0.0756, 0.5438], ["W", "4a", 0.2027, 0.0846, 0.7504], ["W", "4a", 0.2052, 0.4179, 0.7557], ["W", "4a", 0.2107, 0.2542, 0.2606], ["O", "4a", 0.0429, 0.382, 0.6104], ["O", "4a", 0.049, 0.0235, 0.7591], ["O", "4a", 0.0768, 0.156, 0.6282], ["O", "4a", 0.0905, 0.4148, 0.8762], ["O", "4a", 0.0923, 0.1701, 0.1723], ["O", "4a", 0.1028, 0.3165, 0.1215], ["O", "4a", 0.1184, 0.2708, 0.393], ["O", "4a", 0.1503, 0.4805, 0.1982], ["O", "4a", 0.2006, 0.137, 0.9156], ["O", "4a", 0.2052, 0.0276, 0.5826], ["O", "4a", 0.2728, 0.316, 0.8165], ["O", "4a", 0.3098, 0.4119, 0.6287], ["O", "4a", 0.3197, 0.1755, 0.3923], ["O", "4a", 0.3421, 0.333, 0.3598], ["O", "4a", 0.3403, 0.0122, 0.8515], ["O", "4a", 0.3435, 0.2375, 0.1661], ["O", "4a", 0.3542, 0.4579, 0.9083], ["O", "4a", 0.3646, 0.1434, 0.7425]], "relaxed_in": "r²SCAN", "starting_structure": "a calculated one from the Materials Project"}, "values": {"formation_energy_with_its_atom_put_in_its_element_eV": 5.57, "the_same_with_no_atom_moved_eV": 6.26, "element_as": "O₂ molecules", "change_of_net_moment_muB": 0.0}, "ground_state": {"method": "r²SCAN", "program": "dft", "energy_above_hull_meV_per_atom": 0, "magnetic_order": "none"}, "notes_on_the_results": {"notes": ["Of the sites that DFT relaxed, the cheapest is O16.", "Relaxing moves the nearest atom, W, by 0.15 Å inwards. The distances that shorten by 0.4 Å or more, to under 3.6 Å, are 1 O–Sr from 4.29 to 2.59 Å, 1 O–O from 4.00 to 3.09 Å, 1 O–O from 4.10 to 3.22 Å and 1 O–O from 4.78 to 3.48 Å. One further O atom moves by 1.4 Å.", "The crystal's gap in r²SCAN is 3.53 eV, and the vacancy leaves 2.0 electrons in it, about 2.6 eV above the valence band. Further filled levels lie up to about 0.2 eV above the valence band.", "A learned potential (PET-OMat) gave DFT its first guesses, and found no other low minimum by pushing the atoms around this vacancy. From the undistorted crystal, DFT reached the same energy. Also relaxed: O6, at the same energy (its largest move is O's 1.61 Å, its shortest new contact is O–Sr at 2.46 Å and its highest filled level lies about 2.6 eV above the valence band); O8 from its first guess, 0.07 eV higher (its largest move is O's 0.83 Å, its shortest new contact is O–Sr at 2.59 Å and its highest filled level lies about 2.6 eV above the valence band); O15 from its first guess, 0.12 eV higher (its largest move is O's 0.46 Å, its shortest new contact is O–Sr at 2.63 Å and its highest filled level lies about 3.3 eV above the valence band); O8 from a pushed guess, 0.30 eV higher; O18 from a pushed guess, 0.33 eV higher; O7 from its first guess, 0.33 eV higher; O18 from its first guess, 0.34 eV higher; O3, 0.37 eV higher; O13 from its first guess, 0.37 eV higher; O5 from a pushed guess, 0.38 eV higher; O4 from its first guess, 0.39 eV higher; O17 from the undistorted crystal, 0.41 eV higher; and 12 more. Further sites were relaxed only with that potential, which can't rule out O12, O11, O10 and O1."]}, "run_times": {"this_property": ["The learned potential PET-OMat, relaxations of a supercell with a vacancy (59 atoms, 18 defect positions): 5.5 min on 16 vCPUs (AMD EPYC).", "r²SCAN relaxation in a fixed cell, 51 runs (8 k-points): from 36 s (59 atoms, 8 steps) to 3.3 min (59 atoms, spin-polarised, 14 steps) on 16 vCPUs (AMD EPYC), summing to 61 min.", "r²SCAN single point, 106 runs: from 17 s (59 atoms, 8 k-points) to 1.8 min (59 atoms, 3×3×3 k-mesh, spin-polarised) on 16 vCPUs (AMD EPYC), summing to 79 min.", "Together these used 39 vCPU-hours.", "Its runs, timed or not, include those on the perfect crystal, but not any shared ones behind its element's energy."]}}